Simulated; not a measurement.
{"formula": "TlV5S8", "space_group": "Cm", "property": "band gap", "method": {"name": "HSE06, without phonons or spin–orbit coupling, but for the values that name the coupling", "program": "dft", "known_error": "In our tests on 44 magnetic insulators of 3d metals, HSE06 missed the measured gap, mostly an edge of absorption, by 0.7 eV on average, and was usually too wide."}, "notes": ["The least direct gap is taken within one spin.", "HSE06 can open a false gap in a magnetic chalcogenide, pnictide or intermetallic compound of V, Cr, Fe, Co or Ni that is really a metal, or make a real gap far too wide: in one of our tests three times the measured one.", "That is with the moments along c, and is only an estimate, since a magnet's band edges may be other states in the two methods.", "Coordinates of k are in the reciprocal axes of the conventional cell.", "The remaining notes are on the crystal's structure and ground state.", "r²SCAN can choose the wrong magnetic order, or give one to a crystal that really has none."], "caution": "The crystal's structure or ground state is in some doubt; see the notes after the results.", "values": {"band_gap_eV": 1.4, "gap_type": "indirect", "valence_top_at": "zone-boundary point k = (0, 0, 0.5)", "conduction_bottom_at": "zone-boundary point k = (1, 0, 0)", "least_direct_gap_eV": 1.47, "least_direct_gap_at": "zone-boundary point k = (0, 0, 0.5)", "band_gap_with_spin_orbit_eV": 1.39}, "structure": {"cell": {"a": 17.69, "b": 3.495, "c": 8.598, "beta": 105.21}, "sites": [["Tl", "2a", 0, 0, 0], ["V", "2a", 0.1534, 0, 0.4715], ["V", "2a", 0.2067, 0, 0.8414], ["V", "2a", 0.4902, 0, 0.4981], ["V", "2a", 0.7841, 0, 0.1401], ["V", "2a", 0.8462, 0, 0.5097], ["S", "2a", 0.0718, 0, 0.6522], ["S", "2a", 0.2594, 0, 0.3322], ["S", "2a", 0.3327, 0, 0.0032], ["S", "2a", 0.4116, 0, 0.6785], ["S", "2a", 0.5799, 0, 0.3169], ["S", "2a", 0.6586, 0, 0.9797], ["S", "2a", 0.7372, 0, 0.6525], ["S", "2a", 0.9214, 0, 0.3272]], "relaxed_in": "r²SCAN", "starting_structure": "a measured one from the Crystallography Open Database"}, "ground_state": {"method": "r²SCAN", "program": "dft", "energy_above_hull_meV_per_atom": 0, "band_gap_eV": 0.29, "band_gap_with_spin_orbit_eV": 0.28, "magnetic_order": "ferrimagnetic"}, "notes_on_the_results": {"notes": ["Both edges belong to the majority spin.", "The gap with spin–orbit coupling is HSE06's, less the 0.01 eV that the coupling takes from the gap in r²SCAN on this structure.", "The coupling changes the ground state's gap, and its direct gaps on average, by so little that the bands are taken not to be inverted by it.", "The remaining notes are on the crystal's structure and ground state.", "Its volume ends 8% larger than in the measured structure from which it began, which is beyond the usual error.", "The crystal's relaxation began in space group C2 with 14 atoms in the primitive cell, and didn't keep that symmetry.", "Calculated moments can open a gap as narrow as this crystal's in one that is really a metal, as r²SCAN's do in TaSe₂, though a real gap may also be wider."]}, "run_times": {"this_property": ["HSE06 single point with band energies (14 atoms, 36 k-points, bands at 11 k-points, spin-polarised): 2.7 min on 16 vCPUs (AMD EPYC)."]}}